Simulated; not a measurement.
{"formula": "MgNb2O6", "space_group": "P2_1/c", "property": "effective masses", "method": {"name": "r²SCAN without spin–orbit coupling or phonons, as the bare bands' conductivity masses, averaged over each edge's carriers at 300 K", "program": "The DFT code and BoltzTraP2 26.3.1", "known_error": "We have no test on bands as narrow as its holes', whose masses depend strongly on the functional, and whose real carriers often hop as small polarons, while in our tests the electrons' masses of 12 semiconductors were 8% off HSE06's."}, "notes": ["A carrier's mass is the harmonic mean over directions.", "The distance to the next band is the least at one k-point, among the states within 0.1 eV of the edge.", "Coordinates of k are in the reciprocal axes of the conventional cell.", "The remaining notes are on the crystal's structure and ground state.", "In a wide-gap oxide of Ti, V, Nb, Ta, Mo or W, the gap in r²SCAN is typically 0 to 15% below the measured edge of absorption, by our tests."], "structure": {"cell": {"a": 5.229, "b": 4.779, "c": 9.949, "beta": 120.06}, "sites": [["Mg", "2a", 0, 0, 0], ["Nb", "4e", 0.3192, 0.0474, 0.8144], ["O", "4e", 0.0032, 0.2289, 0.1767], ["O", "4e", 0.3361, 0.1897, 0.9974], ["O", "4e", 0.3528, 0.7415, 0.6801]], "relaxed_in": "r²SCAN", "starting_structure": "a calculated one from the Alexandria database"}, "values": {"electron_mass_mₑ": 2.1, "electron_masses_by_direction_mₑ": {"at 4° from [10−1]": 7.3, "across that direction": 1.6}, "electron_density_of_states_mass_mₑ": 4.3, "effective_density_of_conduction_states_at_300_K_per_cm3": 2.2e+20, "conduction_bottom_at": "near k = (0.36, 0, −0.54)", "distance_to_the_next_conduction_band_eV": 0.0, "hole_mass_mₑ": 5.0, "hole_masses_by_direction_mₑ": {"at 4° from the normal to the ab plane": 3.5, "at 4° from a": 5.8, "along b": 7.3}, "hole_density_of_states_mass_mₑ": 10, "effective_density_of_valence_states_at_300_K_per_cm3": 8.3e+20, "valence_top_at": "Γ", "distance_to_the_next_valence_band_eV": 0.0}, "ground_state": {"method": "r²SCAN", "program": "dft", "energy_above_hull_meV_per_atom": 81, "magnetic_order": "none"}, "notes_on_the_results": {"notes": ["The conduction band comes within 0.02 eV of its bottom at Γ too.", "The remaining notes are on the crystal's structure and ground state.", "The crystal lies 81 meV per atom above another structure of this formula, a measured one (COD 9012222) in space group Pbcn."]}, "run_times": {"this_property": ["r²SCAN single point with band energies, 5 runs (18 atoms, 48 k-points): from 8 s (bands at 76 k-points) to 15 s (bands at 320 k-points) on 16 vCPUs (AMD EPYC), summing to 59 s.", "r²SCAN single point with band energies (18 atoms, 48 k-points, bands at 2 k-points): 9 s on 4 vCPUs (AMD EPYC).", "BoltzTraP2, band interpolation and Boltzmann transport (18 atoms, 8 bands, 601 irreducible k-points): 8 s on 4 vCPUs (Intel Xeon).", "Together these used 17 vCPU-minutes."]}}